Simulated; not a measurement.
{"formula": "Mo2Te3Se", "space_group": "P3m1", "property": "second-order optical susceptibility", "method": {"name": "r²SCAN perturbation theory to third order, for the electrons at low frequency with the ions held, on the structure from r²SCAN+rVV10", "program": "The DFT code, with our own scripts for the figures over directions", "known_error": "In our tests on CdTe, ZnGeP₂, GaAs and ZnO, whose gaps in r²SCAN are under 1.5 eV, the largest entries were 1.2, 1.2, 1.35 and 3.2 times those measured with infrared light (ZnO's by Zu et al., arXiv:2304.14532), and a smaller entry was far rougher."}, "notes": ["The response has local fields but no excitons, and keeps r²SCAN's own gap, which is about 0.9 eV on its k-mesh, though a mesh can miss the band edges.", "d is half of χ⁽²⁾, in Voigt's notation with x along a and z along c. Symmetry, and Kleinman's at low frequency, gives the entries that aren't listed, and all change sign in the inverted crystal.", "A powder's d is Kurtz and Perry's root mean square over orientations, which ignores phase matching. The largest d is a size, without its sign.", "The values leave out spin–orbit coupling.", "The remaining notes are on the crystal's structure and ground state.", "Without spin–orbit coupling, a narrow gap in r²SCAN+rVV10 of a compound of Sb, Te, Hg or Tl can be too wide as well as too narrow."], "caution": "The crystal's structure or ground state is in some doubt; see the notes after the results.", "structure": {"cell": {"a": 3.481, "c": 13.903}, "sites": [["Mo", "1a", 0, 0, 0], ["Mo", "1b", "1/3", "2/3", 0.4844], ["Te", "1a", 0, 0, 0.3535], ["Te", "1a", 0, 0, 0.6149], ["Te", "1b", "1/3", "2/3", 0.8683], ["Se", "1b", "1/3", "2/3", 0.114]], "relaxed_in": "r²SCAN+rVV10", "starting_structure": "a calculated one from the Materials Project"}, "values": {"powder_d_pm_per_V": 19.8, "largest_d_with_pump_and_harmonic_polarised_alike_pm_per_V": 40.8, "light_polarised_for_that_d": "along c", "d_pm_per_V": {"d33": -40.8, "d22": -6.95, "d31": -4.65}, "refractive_indices_for_light_polarised": {"across c": 4.299, "along c": 2.884}, "miller_ratio_pm_per_V": 0.007}, "ground_state": {"method": "r²SCAN+rVV10", "program": "dft", "energy_above_hull_meV_per_atom": 21, "magnetic_order": "none"}, "notes_on_the_results": {"notes": ["Miller's ratio is the powder's d over the cube of the mean linear susceptibility. The run bounds its own numerical error at 0.03 pm/V in an entry of d.", "The remaining notes are on the crystal's structure and ground state.", "Learned potentials relaxed some other structures of this formula and put them higher, and DFT didn't calculate them, so one may still be lower."]}, "run_times": {"this_property": ["r²SCAN DFPT Raman tensors and χ⁽²⁾ with their ground state (6 atoms, 98 k-points, 432-point k-mesh for the density and further k-points of its own for the field's response): 2.1 min on 16 vCPUs (AMD EPYC)."]}}